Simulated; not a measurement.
{"formula": "Rh2MnSb", "space_group": "I4/mmm", "property": "surface energy and work function", "of": {"face": "(1 1 2)", "termination": "Rh2MnSb, with Rh2MnSb at 2.26 Å beneath it as cut"}, "method": {"name": "r²SCAN on a slab", "program": "dft", "known_error": "In our r²SCAN tests on four faces of Fe and Ni, work functions were 0.25 to 1.0 eV too low, and Fe's mean surface energy matched measurement; other magnets' are untested."}, "notes": ["The slab was started in the crystal's magnetic order, and no other was tried at the face.", "The surface stress is rough: in our test on one face of a metal, it went from 0.8 to 1.9 N/m with the mesh and the thickness.", "The moments are sizes, for each element's outermost atoms, however deep those lie. Each is within a sphere whose radius is about 0.4 of its atom's shortest bond, so a change in that bond at the face changes the value by that alone.", "The cut breaks 14.8 Rh–Mn (2.73 Å), 14.8 Rh–Sb (2.73 Å), 7.4 Mn–Sb (2.94 Å) and 7.4 Rh–Rh (2.94 Å) bonds per nm², for the two new faces together.", "The slab is bare and stoichiometric. A learned potential (PET-OMat) chose its cut and starting positions, from which r²SCAN relaxed it. A reconstruction may have been missed, and no other thickness was tried.", "The values leave out spin–orbit coupling.", "The remaining notes are on the crystal's structure and ground state.", "r²SCAN can give a metal moments that are too large, or that the real one lacks, and can choose the wrong order."], "values": {"surface_energy_J_per_m2": 1.15, "work_function_eV": 4.44, "tensile_surface_stress_averaged_over_directions_N_per_m": 2.3, "outer_atoms_move_out_from_slab_middle_A": {"Rh": -0.2, "Mn": 0.07, "Sb": 0.13}, "moment_within_spheres_of_topmost_atoms_μB": {"Mn": 4.22}, "their_moment_within_spheres_in_the_crystal_μB": {"Mn": 3.97}}, "structure": {"cell": {"a": 4.158, "c": 7.078}, "sites": [["Rh", "4d", 0, 0.5, 0.25], ["Mn", "2a", 0, 0, 0], ["Sb", "2b", 0, 0, 0.5]], "relaxed_in": "r²SCAN", "starting_structure": "a calculated one from the Materials Cloud three-dimensional crystals database, as copied in the data set Massive Atomic Diversity", "slab": {"atoms": 20, "thickness_A": 11.3, "surface_cell": {"a": 4.6, "b": 5.88, "gamma": 90.0}}}, "ground_state": {"method": "r²SCAN", "program": "dft", "energy_above_hull_meV_per_atom": 29, "magnetic_order": "ferromagnetic"}, "run_times": {"this_property": ["The learned potential PET-OMat, first guess at the structure, which DFT may not use (4 atoms): 10 s on 4 vCPUs (AMD EPYC).", "The learned potential PET-OMat, screening and relaxations of candidate slabs, 3 runs (at most 96 atoms): from 23 s (1 face) to 2.0 min (13 faces) on 16 vCPUs (AMD EPYC), summing to 2.9 min.", "r²SCAN relaxation in a fixed cell, 5 runs (spin-polarised, cell with vacuum): from 38 s (12 atoms, 81 k-points, 5 steps) to 84 s (24 atoms, 40 k-points, 5 steps) on 16 vCPUs (AMD EPYC), summing to 5.2 min.", "r²SCAN single point, 7 runs (spin-polarised): from 40 s (8 atoms, 1,900 k-points) to 2.0 min (24 atoms, 96 k-points, cell with vacuum) on 16 vCPUs (AMD EPYC), summing to 9.5 min.", "r²SCAN single point, 2 runs (4 atoms, spin-polarised): 1.8 min (3,480 k-points) and 1.8 min (3,211 k-points) on 4 vCPUs (AMD EPYC).", "Together these used 4.9 vCPU-hours.", "These runs were for 5 cuts of its faces together."]}}